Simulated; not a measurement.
{"formula": "Rb3Ag2HP4O14", "space_group": "P-1", "property": "Bader charges", "method": {"name": "r²SCAN, with Bader's analysis of the density", "program": "our DFT code", "known_error": "In our tests on over 100 crystals, our DFT code's and VASP's mean charges of an element differed by 0.01 e in the median, and by about 0.3 e at most, in perchlorates, where our DFT code's match a calculation with all the electrons."}, "notes": ["Sites are numbered by element in the order of the structure's list, and are given only where an element's atoms differ by 0.05 e or more.", "A Bader charge is not an oxidation state: in a salt it's usually smaller, and in an alloy it also counts how the atoms share the space.", "Our own script averages the atoms' charges, and gives any maximum of the density on a bond between two like atoms of a non-metal or metalloid to those atoms.", "The remaining notes are on the crystal's structure and ground state.", "r²SCAN can choose the wrong magnetic order, or give one to a crystal that really has none."], "caution": "The crystal's structure or ground state is in some doubt; see the notes after the results.", "structure": {"cell": {"a": 5.581, "b": 5.837, "c": 13.092, "alpha": 90.86, "beta": 100.39, "gamma": 117.05}, "sites": [["Rb", "1a", 0, 0, 0], ["Rb", "2i", 0.2071, 0.8572, 0.5674], ["Ag", "2i", 0.0113, 0.7352, 0.2742], ["H", "1e", 0.5, 0.5, 0], ["P", "2i", 0.4122, 0.4633, 0.3419], ["P", "2i", 0.437, 0.6882, 0.1474], ["O", "2i", 0.2538, 0.1383, 0.817], ["O", "2i", 0.2724, 0.3863, 0.6215], ["O", "2i", 0.2794, 0.6236, 0.3765], ["O", "2i", 0.2753, 0.8297, 0.1656], ["O", "2i", 0.2912, 0.1928, 0.3715], ["O", "2i", 0.3506, 0.4424, 0.2144], ["O", "2i", 0.3557, 0.5699, 0.0338]], "relaxed_in": "r²SCAN", "starting_structure": "a calculated one from the Open Quantum Materials Database"}, "values": {"mean_charges_e": {"Rb": 0.9, "Ag": 1.11, "H": 0.67, "P": 3.85, "O": -1.5}, "charges_of_unlike_sites_e": {"O1": -1.44, "O2": -1.46, "O3": -1.46, "O4": -1.45, "O5": -1.55, "O6": -1.61, "O7": -1.51}, "mean_basin_volumes_Å3": {"Rb": 25.2, "Ag": 17.7, "H": 1.1, "P": 3.0, "O": 16.6}}, "ground_state": {"method": "r²SCAN", "program": "our DFT code", "energy_above_hull_meV_per_atom": 2, "magnetic_order": "antiferromagnetic"}, "notes_on_the_results": {"notes": ["The basins leave out 4% of the cell, where the density is under 0.001 electrons per bohr³.", "The remaining notes are on the crystal's structure and ground state.", "Without a U, the gap in r²SCAN of a compound with moments on an open d shell can be several times too narrow."]}, "run_times": {"this_property": ["Our DFT code, r²SCAN single point with Bader charges (48 atoms, 64 k-points, spin-polarised): 4.5 min on 16 vCPUs (Intel Xeon)."]}}